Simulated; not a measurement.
{"formula": "SrCaGa", "space_group": "Pnma", "property": "relaxed structure and formation energy", "method": {"name": "r²SCAN", "program": "dft", "known_error": "On alloys and other crystals with few anions or none in our tests, it missed measured formation enthalpies by 0.05 eV per atom and volumes by 1.5% on average. Its competing phases and elements may have used one too. Put on one zero, their energies agreed within 0.13 meV per atom in nine of ten, but about one magnetic run in fifty ended in another state."}, "notes": ["A learned potential took the relaxation's first steps, and DFT finished it. No distortion of lower symmetry was looked for, except any that an order of spins or orbitals brings, so the crystal may be unstable against one.", "The hull is built from a list of measured and predicted phases of these elements, in the same method. Most of those were relaxed by a learned potential and then loosely by DFT, which in a few left the potential's cell as it was.", "The states at the Fermi level are averaged over about 0.1 eV.", "The formation energy is relative to fcc Sr (ferromagnetic in r²SCAN, unlike the real metal; the moments lower that metal by about 8 meV per Sr atom), fcc Ca and α-Ga.", "Our list of phases has no other structure of this formula, so none was compared."], "caution": "Some of these results are doubtful; see the notes after them.", "structure": {"cell": {"a": 8.285, "b": 5.012, "c": 9.58}, "sites": [["Sr", "4c", 0.0258, 0.25, 0.1755], ["Ca", "4c", 0.1449, 0.25, 0.5701], ["Ga", "4c", 0.2655, 0.25, 0.8844]], "relaxed_in": "r²SCAN", "before_relaxation": {"source": "a calculated one from the Alexandria database", "space_group": "Pnma", "cell": {"a": 7.96, "b": 5.11, "c": 9.801}, "sites": [["Sr", "4c", 0.0276, 0.25, 0.1803], ["Ca", "4c", 0.1487, 0.25, 0.5668], ["Ga", "4c", 0.2564, 0.25, 0.8812]]}}, "values": {"formation_energy_eV_per_atom": -0.355, "energy_above_hull_meV_per_atom": 22, "cohesive_energy_eV_per_atom": 2.59, "band_gap_eV": 0.0, "states_at_fermi_level_per_eV_per_atom": 0.67, "unenhanced_sommerfeld_coefficient_mJ_per_K2_per_mol_of_atoms": 1.59, "density_g_per_cm3": 3.3, "volume_Å3_per_atom": 33.15, "magnetic_order": "ferromagnetic", "kind_of_order_is_decided_in_this_method": true, "net_moment_μB_per_formula_unit": 0.93, "dimensions_of_bonding": 3, "is_polar": false, "nearest_neighbours_Å": {"Ca–Ga": 3.16, "Sr–Ga": 3.42}, "neighbours": {"Sr": "5 Ga (1 at 3.42, 2 at 3.53 and 2 at 3.64 Å), 6 Ca at 3.77 to 3.94 Å and 2 Sr at 4.22 Å", "Ca": "4 Ga (2 at 3.16 and 2 at 3.17 Å), 2 Ca at 3.72 Å and 6 Sr at 3.77 to 3.94 Å [distorted cuboctahedron]", "Ga": "4 Ca (2 at 3.16 and 2 at 3.17 Å) and 5 Sr (1 at 3.42, 2 at 3.53 and 2 at 3.64 Å)"}, "lowest_mixture_of_other_formulas": [{"formula": "Ca28Ga11", "space_group": "Imm2", "share_of_atoms": 0.464, "formation_energy_eV_per_atom": -0.362, "structure_is_from": "the Materials Project"}, {"formula": "Sr8Ga7", "space_group": "P2_13", "share_of_atoms": 0.434, "formation_energy_eV_per_atom": -0.481, "structure_is_from": "the Materials Project"}, {"formula": "Sr", "share_of_atoms": 0.102}], "energy_above_that_mixture_meV_per_atom": 22}, "notes_on_the_results": {"notes": ["The relaxed crystal is itself among the listed phases, one from Alexandria.", "DFT often gives a metal weak moments that the real one lacks, so this one's may not be real."]}, "run_times": {"relaxation_and_ground_state": ["The learned potential PET-MAD, first guess at the structure, which DFT may not use (12 atoms): 13 s on 4 vCPUs (Intel Xeon).", "r²SCAN single point, 7 runs: from 13 s (12 atoms, 90 k-points, light settings) to 58 s (12 atoms, 96 k-points, spin-polarised, light settings) on 4 vCPUs, summing to 4.4 min.", "r²SCAN single point, 8 runs (spin-polarised): from 14 s (12 atoms, 90 k-points, light settings) to 44 s (24 atoms, 48 k-points, light settings) on 16 vCPUs (AMD EPYC), summing to 3.4 min.", "r²SCAN relaxation, 8 runs (spin-polarised): from 39 s (12 atoms, 108 k-points, 7 steps) to 3.7 min (24 atoms, 112 k-points, 5 steps) on 16 vCPUs, summing to 15 min.", "r²SCAN single point (12 atoms, 90 k-points, spin-polarised, light settings): 8.9 min on 4 vCPUs (AMD EPYC).", "r²SCAN single point with band energies, 2 runs (12 atoms, 224 k-points, spin-polarised): 28 s (bands at 4 k-points) and 46 s (bands at 135 k-points) on 16 vCPUs (AMD EPYC).", "Together these used 6.2 vCPU-hours."]}}